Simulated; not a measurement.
{"formula": "KPd2O3", "space_group": "R-3m", "property": "electronic permittivity and Born charges", "method": {"name": "HSE06 perturbation theory, with the ions held, on the structure from r²SCAN", "program": "dft", "known_error": "In our tests of HSE06 on 19 crystals without moments, the electronic permittivity was typically 2% from the measured one, and at worst 35% too low."}, "notes": ["The indices and the reflectance, at normal incidence, hold well below the gap and above the vibrations, and the polarisability is by Clausius and Mossotti's relation. A single permittivity is a mean over directions, and the single index and the reflectance follow from the mean electronic permittivity. The principal indices are listed lowest first, and the birefringence is their spread.", "Tensors have x along a and y in the plane of a and b, and a Born tensor is that of the atom at its site's listed position, with a row for each direction of the field. An element's sites are numbered in the structure's order.", "The structure's stability wasn't tested in HSE06."], "caution": "Some of these results are doubtful; see the notes after them.", "structure": {"cell": {"a": 6.127, "c": 18.382}, "sites": [["K", "6c", 0, 0, 0.1706], ["Pd", "3a", 0, 0, 0], ["Pd", "9e", 0.5, 0, 0], ["O", "18h", 0.1668, 0.8332, 0.7213]], "relaxed_in": "r²SCAN", "starting_structure": "a measured one from the Crystallography Open Database"}, "values": {"electronic_permittivity": 4.65, "refractive_index": 2.16, "principal_refractive_indices": [1.624, 2.379, 2.379], "birefringence": 0.755, "reflectance_below_the_gap": 0.134, "electronic_polarisability_Å3_per_formula_unit": 13.1, "electronic_permittivity_tensor": [[5.66, 0, 0], [0, 5.66, 0], [0, 0, 2.64]], "born_charges_e": [{"site": "K", "mean": 1.26, "tensor": [[0.95, 0, 0], [0, 0.95, 0], [0, 0, 1.87]]}, {"site": "Pd1", "mean": 3.61, "tensor": [[4.92, 0, 0], [0, 4.92, 0], [0, 0, 1.0]]}, {"site": "Pd2", "mean": 1.6, "tensor": [[3.79, 0, 0], [0, 0.72, 0.88], [0, 0.41, 0.29]]}, {"site": "O", "mean": -1.82, "tensor": [[-2.52, 0.43, 0.04], [0.43, -2.02, -0.02], [0.07, -0.04, -0.93]]}]}, "ground_state": {"method": "r²SCAN", "program": "dft", "energy_above_hull_meV_per_atom": 0, "magnetic_order": "none"}, "notes_on_the_results": {"notes": ["Where the gap without exact exchange is narrow or closed, as it is here, HSE06's electronic permittivity can be far off.", "The remaining notes are on the crystal's structure and ground state.", "In our tests on compounds of Rh, Ir, Pd, Pt or Au with oxygen or a halogen, so narrow a gap in r²SCAN was typically 45 to 65% narrower than HSE06's, which may itself be too wide."]}, "run_times": {"this_property": ["HSE06 single point (12 atoms, 50 k-points): 16 s on 16 vCPUs (AMD EPYC).", "HSE06 DFPT permittivity and Born charges with their ground state (12 atoms, 50 k-points, further k-points of its own for the field's response): 98 s on 16 vCPUs (AMD EPYC).", "Together these used 30 vCPU-minutes."]}}